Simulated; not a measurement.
{"formula": "Gd2CuO4", "space_group": "I4/mmm", "property": "relaxed structure and ground state", "method": {"name": "RPBE", "program": "dft", "in_general": "The crystal is relaxed with density functional theory in a plane-wave PAW code, using RPBE, a GGA functional, with spin. DFT starts from a learned potential's guess (PET-MAD or PET-OMat) where that lies near the starting structure, and from the starting structure too where the guess goes far. A few collinear magnetic orders are tried wherever a moment survives, and the relaxation keeps the starting symmetry unless such an order lowers it. All this is at 0 K, for perfectly ordered crystals, without zero-point energy, spin–orbit coupling, a Hubbard U or long-range dispersion forces.", "caveats": ["The ground state's runs didn't search the filling of the open d or f shell, so a state of lower energy, perhaps with a gap, may have been missed."]}, "values": {"volume_Å3_per_atom": 13.48, "density_g_per_cm3": 7.78, "formation_energy_eV_per_atom": -2.444, "band_gap_eV": 0.0, "magnetic_order": "antiferromagnetic", "net_spin_moment_μB_per_formula_unit": 0.0, "largest_atomic_spin_moment_μB": 6.8}, "structure": {"cell": {"a": 3.947, "c": 12.119}, "sites": [["Gd", "4e", 0, 0, 0.3483], ["Cu", "2a", 0, 0, 0], ["O", "4c", 0, 0.5, 0], ["O", "4d", 0, 0.5, 0.25]], "relaxed_in": "RPBE", "starting_structure": "a calculated one from the Materials Project", "before_relaxation": {"space_group": "I4/mmm", "cell": {"a": 3.881, "c": 11.863}, "sites": [["Gd", "4e", 0, 0, 0.3501], ["Cu", "2a", 0, 0, 0], ["O", "4c", 0, 0.5, 0], ["O", "4d", 0, 0.5, 0.25]]}}, "notes_on_the_results": {"notes": ["Relaxed Gd₂CuO₄: space group I4/mmm, 7 atoms in the primitive cell, 13.48 Å³ per atom, 7.78 g/cm³", "Neighbours: Gd has 8 O (4 at 2.31 and 4 at 2.70 Å) [GdO₈ cube]. Cu has 4 O at 1.97 Å [CuO₄ square]. O1 has 2 Cu at 1.97 Å (180° apart) and 4 Gd at 2.70 Å. O2 has 4 Gd at 2.31 Å. The shortest Gd–Cu distance is 3.34 Å, Gd–Gd 3.67 Å and Cu–Cu 3.95 Å.", "Formation energy: −2.444 eV per atom, from ferromagnetic hcp Gd (space group P6_3/mmc), fcc Cu (space group Fm-3m) and O₂ molecules.", "Magnetism: antiferromagnetic, with no net moment. Spins are opposed in 2/5 of the Gd–Gd pairs at 3.67 Å and in all at 3.95 Å. The spins form alternating (110) layers, 2.8 Å apart. The pairs that O bridges at over 140° are Gd–O–Gd at 5.39 Å (180°), all opposed. The moments within atomic spheres, whose radii are about 0.4 of each atom's shortest bond and so grow with it, are Gd ±6.80, Cu ±0.07 μB.", "This is the lowest state found from nine collinear starts. On the structure relaxed from parallel spins, rougher runs with fewer k-points give the states these energies in meV per Gd, by the share of Gd–Gd pairs that are opposed: this order (2/5 at 3.67 Å and all at 5.39 Å), −6.7; all at 3.67 Å and all at 5.39 Å, −6.4; 4/5 at 3.67 Å and none at 5.39 Å, −5.6; 3/5 at 3.67 Å and half at 5.39 Å, −4.5; parallel, 0. With the full k-points, and relaxed only where that promised a gain, this state lies 4.9 meV per Gd below parallel spins. This order promised next to none, so its structure is the one to which the parallel start relaxed.", "Band gap (RPBE): none, so it is a metal. Its electrons could fill whole bands, but these overlap the next by at least 0.87 eV. The density of states at the Fermi level, averaged over about 0.1 eV, is 0.11 per eV per atom."]}, "run_times": {"this_calculation": ["RPBE single point, 14 runs (spin-polarised): from 7 s (7 atoms, 100 k-points) to 41 s (7 atoms, 972 k-points) on 4 vCPUs, summing to 5.3 min.", "RPBE single point (14 atoms, 512 k-points, spin-polarised): 20 s on 16 vCPUs (AMD EPYC).", "RPBE relaxation (7 atoms, 400 k-points, spin-polarised, 7 steps): 89 s on 4 vCPUs (Intel Xeon).", "RPBE single point with band energies (14 atoms, 512 k-points, bands at 211 k-points, spin-polarised): 35 s on 16 vCPUs (AMD EPYC).", "Together these used 42 vCPU-minutes."]}}